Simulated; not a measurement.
{"property": "core-level binding energies and their shifts (XPS)", "surface": "bare monoclinic HfO₂(-111)", "species": "What this step leaves on the surface.", "step": "Dissociative adsorption, on bare monoclinic HfO₂(-111): Sn(NMe₂)₄ dissociates at its bond to NMe₂", "equation": "Sn(NMe₂)₄ → Sn(NMe₂)₃* + NMe₂*", "notation": "A star marks what is bound to the surface. NMe₂ is dimethylamido.", "molecules": ["Sn(NMe₂)₄, tetrakis(dimethylamido)tin (TDMASn)"], "structure_from": "r²SCAN+rVV10 in our DFT code relaxed it, after a search with a learned potential. In that functional the step's energy is -3.73 eV, where a negative one is downhill. That doesn't show that the step occurs, and the product may have lower forms.", "series": ["Core levels after a step on several surfaces: Sn(NMe₂)₄ dissociates at its bond to NMe₂, changing the surface", "Core levels after a step on bare monoclinic HfO₂(-111): M(NMe₂)₄ dissociates at its bond to NMe₂, changing the central atom M"], "slab": "The slab was cut from the bulk crystal, with 3 trilayers, of which the lowest is held. Its back is bare and relaxed. Here its cell has 72 O, 36 Hf, Sn, 8 C, 4 N and 24 H in all, on 1.31 nm², which makes 0.76 of the added species per nm².", "definition": "A binding energy is the energy that takes one electron out of that atom's core shell, with the other electrons relaxed and the nuclei held, as in the main line of an X-ray photoelectron spectrum (XPS). It counts from the clean face's vacuum level, with the substrate's own lines held where they are on the clean face, as spectra are aligned in practice. A measured spectrum counts from the sample's Fermi level, and so lies several eV lower, so it's the distances between the lines here, the substrate's included, that compare with one. A shift is this line less the other, so that a positive one is a higher binding energy. Its initial-state part is the change in the depth of the shell's Kohn–Sham level without a hole, and its final-state part is the rest, which is negative where the hole is better screened. Satellites, multiplets and vibrations are left out.", "method": "Plane-wave PAW DFT in VASP 6.6.1, in r²SCAN, HSE06 and PBEsol, all on that one structure, with a cutoff of 450 eV, real-space projectors, Gaussian smearing of 0.05 eV, the Γ point, and the Coulomb kernel cut off across the vacuum. The PAW files are O, Hf_sv_GW, Sn_d, C, N_GW and H. Each energy is the difference of two self-consistent total energies, with and without the hole (ΔSCF). The hole is spherical and has no spin, and the rest of the core is frozen. The runs have no spin. The electron leaves the slab. Our own classical correction turns the thin slab, with a hole in every cell, into a thick solid with one hole. It treats the hole as a charge in a layered dielectric (after Komsa and Pasquarello, Phys. Rev. Lett. 110, 095505, 2013), whose permittivity is the slab's own answer to a field in r²SCAN. With a hole the bands' fillings are held, with few or no empty bands, so VASP's warnings of too few bands and of their order are expected. The energy is minimised until a step gains under 3 meV, or for at most 16 steps (twice, if those still gain over 30), in PBEsol from the ground state's orbitals, and then in each other functional from the last one's. That aims at the state which grows out of the ground state, though where the hole pulls an empty level down, electrons can drift into it. Charges are Bader's, from critic2, and count the hole's own. They're only a rough guide to a shift, since a hole makes its atom's basin swell, and the border between two atoms of one element moves easily. So a species' gain of Bader electrons overstates what the hole draws from the slab, most of all where its atom is bonded to the surface. A bond here is a distance within about 0.4 Å of the sum of two covalent radii.", "scale": "The calculation gives only differences, so each functional is made to match one measured line of each element, which no shift depends on: Sn 3d5/2 at 484.9 eV from the Fermi level in white tin (as given by the X-Ray Data Booklet), with HSE06 made to match r²SCAN on SnMe4 gas instead; N 1s at 405.52 eV in NH3 gas (as given by Jana and Herbert, 2023); C 1s at 290.84 eV in CH4 gas (as given by Wang and Chong, 2025); Hf 4f7/2 at 14.2 eV from the Fermi level in hafnium (as given by the X-Ray Data Booklet), with HSE06 made to match r²SCAN on HfCl4 gas instead; O 1s at 539.9 eV in H2O gas (as given by Ozaki et al., 2016). ", "known_errors": "Our lab check was on OH, water and small molecules on oxides, half of them on TiO₂. r²SCAN missed 14 measured shifts between two lines of one element in one sample by 0.30 eV on average, or 11% of their mean size (HSE06 by 0.31 eV and PBEsol by 0.29 eV), and by 1.1 at most, and had the right sign in 14 of the 14 of 0.2 eV or more. It missed 4 distances between lines of unlike elements by 0.34 eV on average, or 0.16% (HSE06 by 0.26 eV and PBEsol by 0.53 eV), and by 0.5 at most. That met our own marks. It had no case like this one, with such a species on this sort of substrate, so these values' errors may be larger. A transition metal's own line in a compound is less sure: r²SCAN missed 6 measured shifts of Ti, Cr, Fe and Co between gases by 0.45 eV on average, or 18% (HSE06 by 0.30 eV). The scale of Sn and Hf is set in a metallic crystal, and carries over to other materials less well. On such scales r²SCAN's binding energies of gases were off from measurements by -0.1 to +0.1 eV for Sn, -1.2 to -0.3 eV for Ti, -1.1 to -0.3 eV for Cr, +0.3 to +0.4 eV for Fe and +0.2 to +0.9 eV for Co (at most 0.3%), and no other element was tested. A distance between such a line and another element's has that error too, and shifts between like compounds should be surer. On the molecules by which we chose the PAW files, r²SCAN's shifts differed on average from those of all-electron PySCF, whose whole core relaxes, by 0.03 eV for Sn (1%; 5 molecules; 0.17 eV in the final-state part alone), 0.04 eV for N (1%; 8 molecules; 0.02 eV in the final-state part alone), 0.05 eV for C (1%; 10 molecules; 0.03 eV in the final-state part alone), 0.04 eV for Hf (2%; 3 molecules; 0.25 eV in the final-state part alone) and 0.03 eV for O (2%; 8 molecules; 0.05 eV in the final-state part alone). In tests on a few insulators and semiconductors, a line moved by 0.03 eV on average and 0.16 at most with the holes twice as far apart, at the same coverage (21 holes, in PBEsol); by 0.03 eV on average and 0.10 at most with a thicker slab (9 holes, in PBEsol); by 0.01 eV on average and 0.08 at most with a finer k-mesh (15 holes, in PBEsol); by 0.03 eV on average and 0.13 at most with a cutoff of 600 eV and exact projectors (9 holes, in r²SCAN). Between our thin slabs of one compound, the distance of the substrate's own lines from each other varies by up to about 0.4 eV (0.7 in SrTiO₃). No shift of a surface species from a free molecule was checked against measurements, and such a one also has the error of the face's vacuum level. The lines are for this coverage, and include the field of the species in the other cells. In three PBEsol tests outside metals, a quarter of the coverage moved a line by 0.14 to 0.37 eV, or 14 to 27% of the species' change to the vacuum level. A line also depends on its structure: bonds 0.02 Å shorter moved one molecule's Hf 4f by 0.22 eV.", "substrate": {"about": "Its own lines are of a hole on one atom near the clean slab's middle, which is only 4 Å under its outermost atoms, moved by their initial-state shifts to the mean of that element's atoms there.", "binding_energy_eV": {"Hf 4f7/2": {"r²SCAN": 21.57, "HSE06": 21.54, "PBEsol": 21.24}, "O 1s": {"r²SCAN": 535.48, "HSE06": 535.48, "PBEsol": 535.65}}, "standard_deviation_of_those_atoms'_levels_in_r²SCAN_eV": {"Hf": 0.1, "O": 0.33}, "electronic_permittivity_in_the_slab's_middle_in_r²SCAN": 4.6, "change_of_the_vacuum_level_from_the_clean_face's_in_r²SCAN_eV": -0.98}, "lines": [{"line": "Sn 3d5/2", "atom": "Sn1", "which_is": "Sn in C6H18N3Sn, bonded to 3 N, and to 2 O of the surface", "atoms_like_it_with_itself": 1, "bond_lengths_ang": {"N": [2.03, 2.1, 2.13], "surface O": [1.98, 2.4]}, "height_over_the_clean_face's_outermost_heavy_atom_ang": 1.3, "binding_energy_eV": {"r²SCAN": 492.1, "HSE06": 492.25, "PBEsol": 491.87}, "shifts": [{"from": "free Sn(NMe2)4's Sn bonded to 4 N", "eV": {"r²SCAN": 0.62, "HSE06": 0.67, "PBEsol": 0.54}, "initial-state_part_in_r²SCAN_eV": 1.68, "final-state_part_in_r²SCAN_eV": -1.06}], "in_r²SCAN": {"bader_charge_without_and_with_the_hole_e": [2.19, 2.38], "species'_gain_of_bader_electrons_with_the_hole": 0.3, "correction_for_the_hole's_images_already_included_eV": 2.63}}, {"line": "N 1s", "atom": "N2", "which_is": "N in C2H6N, bonded to 2 C, and to Hf of the surface", "atoms_like_it_with_itself": 1, "bond_lengths_ang": {"C": [1.45, 1.45], "surface Hf": [2.08]}, "height_over_the_clean_face's_outermost_heavy_atom_ang": 1.3, "binding_energy_eV": {"r²SCAN": 402.13, "HSE06": 402.14, "PBEsol": 402.34}, "shifts": [{"from": "free Sn(NMe2)4's N bonded to 2 C and Sn", "eV": {"r²SCAN": -1.25, "HSE06": -1.3, "PBEsol": -1.21}, "initial-state_part_in_r²SCAN_eV": -0.24, "final-state_part_in_r²SCAN_eV": -1.01}], "in_r²SCAN": {"bader_charge_without_and_with_the_hole_e": [-1.27, -1.2], "species'_gain_of_bader_electrons_with_the_hole": 0.28, "correction_for_the_hole's_images_already_included_eV": 2.59}}, {"line": "C 1s", "atom": "C3", "which_is": "C in C6H18N3Sn, bonded to 3 H and N", "atoms_like_it_with_itself": 1, "bond_lengths_ang": {"H": [1.09, 1.1, 1.1], "N": [1.45]}, "height_over_the_clean_face's_outermost_heavy_atom_ang": 3.0, "binding_energy_eV": {"r²SCAN": 290.67, "HSE06": 290.7, "PBEsol": 290.65}, "shifts": [{"from": "free Sn(NMe2)4's C bonded to 3 H and N", "eV": {"r²SCAN": -0.29, "HSE06": -0.28, "PBEsol": -0.29}, "initial-state_part_in_r²SCAN_eV": 0.68, "final-state_part_in_r²SCAN_eV": -0.97}], "in_r²SCAN": {"bader_charge_without_and_with_the_hole_e": [0.4, -0.76], "species'_gain_of_bader_electrons_with_the_hole": 0.16, "correction_for_the_hole's_images_already_included_eV": 2.83}}, {"line": "C 1s", "atom": "C4", "which_is": "C in C6H18N3Sn, bonded to 3 H and N", "atoms_like_it_with_itself": 5, "bond_lengths_ang": {"H": [1.09, 1.09, 1.09], "N": [1.47]}, "height_over_the_clean_face's_outermost_heavy_atom_ang": 2.0, "binding_energy_eV": {"r²SCAN": 291.17, "HSE06": 291.22, "PBEsol": 291.1}, "shifts": [{"from": "free Sn(NMe2)4's C bonded to 3 H and N", "eV": {"r²SCAN": 0.2, "HSE06": 0.24, "PBEsol": 0.16}, "initial-state_part_in_r²SCAN_eV": 1.35, "final-state_part_in_r²SCAN_eV": -1.15}], "in_r²SCAN": {"bader_charge_without_and_with_the_hole_e": [0.29, -0.79], "species'_gain_of_bader_electrons_with_the_hole": 0.15, "range_of_the_like_atoms'_initial-state_shifts_from_this_one_eV": [-0.14, 0.03], "correction_for_the_hole's_images_already_included_eV": 2.68}}, {"line": "N 1s", "atom": "N5", "which_is": "N in C6H18N3Sn, bonded to 2 C and Sn, and to Hf of the surface", "atoms_like_it_with_itself": 2, "bond_lengths_ang": {"C": [1.46, 1.47], "Sn": [2.13], "surface Hf": [2.39]}, "height_over_the_clean_face's_outermost_heavy_atom_ang": 1.4, "binding_energy_eV": {"r²SCAN": 404.02, "HSE06": 404.12, "PBEsol": 404.16}, "shifts": [{"from": "free Sn(NMe2)4's N bonded to 2 C and Sn", "eV": {"r²SCAN": 0.64, "HSE06": 0.68, "PBEsol": 0.61}, "initial-state_part_in_r²SCAN_eV": 1.9, "final-state_part_in_r²SCAN_eV": -1.26}], "in_r²SCAN": {"bader_charge_without_and_with_the_hole_e": [-1.26, -1.2], "species'_gain_of_bader_electrons_with_the_hole": 0.22, "range_of_the_like_atoms'_initial-state_shifts_from_this_one_eV": [0.0, 0.26], "correction_for_the_hole's_images_already_included_eV": 2.64}}, {"line": "N 1s", "atom": "N6", "which_is": "N in C6H18N3Sn, bonded to 2 C and Sn", "atoms_like_it_with_itself": 1, "bond_lengths_ang": {"C": [1.45, 1.45], "Sn": [2.03]}, "height_over_the_clean_face's_outermost_heavy_atom_ang": 2.9, "binding_energy_eV": {"r²SCAN": 403.42, "HSE06": 403.48, "PBEsol": 403.57}, "shifts": [{"from": "free Sn(NMe2)4's N bonded to 2 C and Sn", "eV": {"r²SCAN": 0.04, "HSE06": 0.04, "PBEsol": 0.02}, "initial-state_part_in_r²SCAN_eV": 0.98, "final-state_part_in_r²SCAN_eV": -0.94}], "in_r²SCAN": {"bader_charge_without_and_with_the_hole_e": [-1.29, -1.19], "species'_gain_of_bader_electrons_with_the_hole": 0.2, "correction_for_the_hole's_images_already_included_eV": 2.82}}, {"line": "C 1s", "atom": "C7", "which_is": "C in C2H6N, bonded to 3 H and N", "atoms_like_it_with_itself": 2, "bond_lengths_ang": {"H": [1.09, 1.1, 1.1], "N": [1.45]}, "height_over_the_clean_face's_outermost_heavy_atom_ang": 2.1, "binding_energy_eV": {"r²SCAN": 289.97, "HSE06": 289.98, "PBEsol": 289.99}, "shifts": [{"from": "free Sn(NMe2)4's C bonded to 3 H and N", "eV": {"r²SCAN": -0.99, "HSE06": -1.01, "PBEsol": -0.96}, "initial-state_part_in_r²SCAN_eV": 0.1, "final-state_part_in_r²SCAN_eV": -1.09}], "in_r²SCAN": {"bader_charge_without_and_with_the_hole_e": [0.42, -0.73], "species'_gain_of_bader_electrons_with_the_hole": 0.19, "range_of_the_like_atoms'_initial-state_shifts_from_this_one_eV": [0.0, 0.29], "correction_for_the_hole's_images_already_included_eV": 2.68}}, {"line": "Hf 4f7/2", "atom": "Hf8", "which_is": "surface Hf bonded to 6 O, and to N of the species", "atoms_like_it_with_itself": 3, "bond_lengths_ang": {"O": [2.05, 2.06, 2.11, 2.17, 2.18, 2.31], "species N": [2.39]}, "height_over_the_clean_face's_outermost_heavy_atom_ang": -0.9, "binding_energy_eV": {"r²SCAN": 21.6, "HSE06": 21.6, "PBEsol": 21.26}, "shifts": [{"from": "the substrate's own line", "eV": {"r²SCAN": 0.03, "HSE06": 0.06, "PBEsol": 0.02}, "initial-state_part_in_r²SCAN_eV": 0.03, "final-state_part_in_r²SCAN_eV": 0.0}], "in_r²SCAN": {"bader_charge_without_and_with_the_hole_e": [2.63, 2.75], "range_of_the_like_atoms'_initial-state_shifts_from_this_one_eV": [-0.26, 0.1], "correction_for_the_hole's_images_already_included_eV": 2.42}}, {"line": "O 1s", "atom": "O9", "which_is": "surface O bonded to 3 Hf, and to Sn of the species", "atoms_like_it_with_itself": 1, "bond_lengths_ang": {"Hf": [2.22, 2.25, 2.31], "species Sn": [2.4]}, "height_over_the_clean_face's_outermost_heavy_atom_ang": -0.5, "binding_energy_eV": {"r²SCAN": 535.39, "HSE06": 535.39, "PBEsol": 535.53}, "shifts": [{"from": "the substrate's own line", "eV": {"r²SCAN": -0.09, "HSE06": -0.1, "PBEsol": -0.12}, "initial-state_part_in_r²SCAN_eV": 0.06, "final-state_part_in_r²SCAN_eV": -0.15}], "in_r²SCAN": {"bader_charge_without_and_with_the_hole_e": [-1.37, -0.84], "correction_for_the_hole's_images_already_included_eV": 2.44}}, {"line": "O 1s", "atom": "O10", "which_is": "surface O bonded to 2 Hf, and to Sn of the species", "atoms_like_it_with_itself": 1, "bond_lengths_ang": {"Hf": [2.11, 2.18], "species Sn": [1.98]}, "height_over_the_clean_face's_outermost_heavy_atom_ang": 0.1, "binding_energy_eV": {"r²SCAN": 535.56, "HSE06": 535.57, "PBEsol": 535.71}, "shifts": [{"from": "the substrate's own line", "eV": {"r²SCAN": 0.07, "HSE06": 0.09, "PBEsol": 0.06}, "initial-state_part_in_r²SCAN_eV": -0.04, "final-state_part_in_r²SCAN_eV": 0.11}], "in_r²SCAN": {"bader_charge_without_and_with_the_hole_e": [-1.27, -0.78], "correction_for_the_hole's_images_already_included_eV": 2.5}}], "agreement_of_the_functionals": {"shifts_whose_sign_they_agree_on": 6, "shifts_whose_sign_they_disagree_on": 0, "other_shifts_within_0.1_eV_of_zero_in_one_or_more": 4, "their_mean_span": "0.06 eV, or 13% of the shifts' mean size"}, "clean_face's_top_atoms'_binding_energies_in_r²SCAN_eV": ["O bonded to 2 Hf, 0.0 Å deep: 534.35", "Hf bonded to 6 O, 1.4 Å deep: 21.67", "O bonded to 3 Hf, 0.5 Å deep: 535.17", "Hf bonded to 7 O, 1.4 Å deep: 21.33", "O bonded to 4 Hf, 2.2 Å deep: 535.37", "O bonded to 3 Hf, 1.0 Å deep: 535.04", "O bonded to 3 Hf, 2.5 Å deep: 535.28"], "structure": {"about": "In Å, with z along the outward normal. The atoms with lines are numbered, and the rest of the species and the slab's nearest atoms follow.", "cell_ang": [[11.87, 0.0, 0.0], [-4.945, 11.033, 0.0], [0.0, 0.0, 24.0]], "atoms": ["Sn1 0.00 0.00 0.00", "N2 5.50 1.68 -0.07", "C3 2.50 0.57 1.64", "C4 -0.02 -2.95 0.61", "N5 -1.01 1.87 0.07", "N6 1.25 -0.17 1.59", "C7 5.75 2.82 0.78", "Hf8 -0.49 2.05 -2.26", "O9 -1.53 0.03 -1.85", "O10 1.14 0.98 -1.29", "C 5.79 0.47 0.67", "H 5.43 0.55 1.70", "H 6.87 0.24 0.73", "H 5.31 -0.40 0.23", "H 5.55 3.75 0.26", "H 6.80 2.86 1.13", "H 5.12 2.78 1.68", "C 0.70 -0.43 2.90", "H -0.27 -0.93 2.84", "H 0.56 0.49 3.49", "H 1.37 -1.08 3.48", "H 3.24 -0.02 2.19", "H 2.89 0.76 0.64", "H 2.40 1.54 2.16", "C -2.20 -1.92 0.59", "N -0.85 -1.92 -0.02", "H -2.65 -2.91 0.46", "H -2.16 -1.70 1.67", "H -2.85 -1.20 0.11", "H 0.01 -2.84 1.70", "H 1.00 -2.91 0.23", "H -0.43 -3.94 0.38", "C -0.24 2.84 0.87", "C -2.42 1.95 0.45", "H -0.62 3.85 0.69", "H 0.81 2.81 0.59", "H -0.32 2.63 1.95", "H -2.82 2.94 0.21", "H -2.57 1.78 1.52", "H -3.01 1.21 -0.09", "O 0.86 3.59 -2.22", "O 0.53 1.12 -3.78", "Hf 5.25 1.67 -2.14", "O -2.23 2.00 -3.46", "Hf 2.26 0.15 -2.87", "O -1.58 3.88 -1.85", "Hf -3.51 0.44 -2.78", "Hf -1.04 -2.09 -2.41", "O -7.25 3.81 -1.87", "O -2.25 -3.66 -1.80", "O 4.01 -0.02 -1.81", "O -3.03 -1.57 -3.23", "O -4.51 4.72 -1.36", "O 1.03 -1.46 -2.30", "O -5.36 -0.12 -2.24", "O 0.20 -3.80 -2.35", "Hf -6.66 -1.78 -2.24", "O 3.20 2.09 -3.17", "O -5.15 -2.67 -1.34", "O -4.59 2.22 -2.55", "Hf -6.05 5.56 -2.29", "Hf -3.45 3.90 -2.81", "Hf 2.11 -3.25 -2.80", "Hf -0.37 5.39 -2.53"]}, "run_times": ["the ground state of a slab in VASP, in PBEsol and then r²SCAN and then HSE06, with its answer to a field (145 atoms): 3,612 s on 16 vCPUs (AMD EPYC).", "a core hole of a slab in VASP, in PBEsol and then r²SCAN and then HSE06, 10 runs (145 atoms): 1,898 to 3,520 s each on 16 vCPUs (AMD EPYC, Intel Xeon)."]}